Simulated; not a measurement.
{"series": "Exchange of hydroxide, oxide or water for C₂H₂O₄, to give Mo(VI) with n × oxalate, at a net charge of −1", "what_changes": "the number of ligands, n", "about": "These values are gathered from the members' own records, and the series may have further members that aren't given here. A pair of members is compared in the methods that have both. The methods disagree on it if two put it in opposite orders, each by more than any stated margin, and it's otherwise too close to tell if one is within that margin. Signs are counted likewise. A percentage is null where the mean size is within the margin. Agreement between methods doesn't show that they're right.", "quantities": [{"quantity": "log₁₀ K of exchange, with 12 outer waters", "methods_and_checks": ["Single points in def2-TZVPD and SMD water, with any CCSD(T) in a local approximation (DLPNO) and near its basis limit, on B3LYP-D4's structures and vibrations of the lowest forms that a learned potential proposed, at 25 °C. Any CCSD(T) has ωB97M-V's outer waters. All methods share their arrangements, which scatter by about 6 kJ/mol a solute, so small differences between members may be chance. We found too few measured constants of this sort to check it. As a rough guide, this is the check of our binding constants. Against 553 binding constants that were measured, or follow from measured constants, ωB97M-V's values with 12 outer waters were 2.5 powers of ten off on average (50% of their mean size), with a mean error of +1.8.", {"for": ["n = 1", "n = 2"], "about": "The local approximation can err more for a metal's oxo ions than for other species. On seven such reactions it was within 0.04 eV of canonical CCSD(T) for four, and off by 1.0, 2.2 and 2.3 powers of ten for the rest, the last being for HMnO₄'s pKa with no outer waters, which it puts at −2.0 against the canonical −4.3 (about 50% off)."}], "members": [{"member": "n = 1", "note": "[MoO₃(OH)]⁻ + C₂H₂O₄ ⇌ [MoO₂(C₂O₄)(OH)(H₂O)]⁻.", "ωB97M-V": 6.3, "PBE0-D3(BJ)": 3.2, "r²SCAN-D4": 4.7, "CCSD(T)": 6.1}, {"member": "n = 2", "note": "[MoO₂(C₂O₄)(OH)(H₂O)]⁻ + C₂H₂O₄ ⇌ [MoO₂(C₂H₂O₄)(C₂O₄)(OH)]⁻ + H₂O.", "ωB97M-V": -1.7, "PBE0-D3(BJ)": -1.7, "r²SCAN-D4": -3.2, "CCSD(T)": -1.1}, {"member": "n = 3", "note": "[MoO₂(C₂H₂O₄)(C₂O₄)(OH)]⁻ + C₂H₂O₄ ⇌ [MoO₂(C₂HO₄)(C₂H₂O₄)(C₂O₄)]⁻ + H₂O.", "ωB97M-V": -2.6, "PBE0-D3(BJ)": -3.7, "r²SCAN-D4": -3.4}], "agreement": {"margin": 0.5, "all methods": {"on_each_member's_sign": {"agree": 3, "disagree": 0}, "on_each_pair's_order": {"agree": 2, "disagree": 0, "too_close_to_tell": 1}}, "PBE0-D3(BJ) against ωB97M-V": {"on_each_member's_sign": {"agree": 3, "disagree": 0}, "on_each_pair's_order": {"agree": 3, "disagree": 0}, "mean_difference": -1.4, "mean_absolute_difference_as_percent_of_the_mean_size": 39.6, "mean_absolute_difference_in_changes_between_members_as_percent_of_their_mean_size": 34.8}, "r²SCAN-D4 against ωB97M-V": {"on_each_member's_sign": {"agree": 3, "disagree": 0}, "on_each_pair's_order": {"agree": 2, "disagree": 0, "too_close_to_tell": 1}, "mean_difference": -1.3, "mean_absolute_difference_as_percent_of_the_mean_size": 36.8, "mean_absolute_difference_in_changes_between_members_as_percent_of_their_mean_size": 9.0}, "CCSD(T) against ωB97M-V": {"on_each_member's_sign": {"agree": 2, "disagree": 0}, "on_each_pair's_order": {"agree": 1, "disagree": 0}, "mean_difference": 0.2, "mean_absolute_difference_as_percent_of_the_mean_size": 10.0, "mean_absolute_difference_in_changes_between_members_as_percent_of_their_mean_size": 10.0}}}, {"quantity": "log₁₀ K of exchange, with no outer waters", "methods_and_checks": ["Single points in def2-TZVPD and SMD water, with any CCSD(T) in a local approximation (DLPNO) and near its basis limit, on B3LYP-D4's structures and vibrations of the lowest forms that a learned potential proposed, at 25 °C. Each species' form was chosen by ωB97M-V, allowing for outer waters, and so needn't be its lowest without them, or in another method. We found too few measured constants of this sort to check it. As a rough guide, this is the check of our binding constants. Against 553 binding constants that were measured, or follow from measured constants, ωB97M-V's values with no outer waters were 9.3 powers of ten off on average (185% of their mean size), with a mean error of +9.3.", {"for": ["n = 1", "n = 2"], "about": "The local approximation can err more for a metal's oxo ions than for other species. On seven such reactions it was within 0.04 eV of canonical CCSD(T) for four, and off by 1.0, 2.2 and 2.3 powers of ten for the rest, the last being for HMnO₄'s pKa with no outer waters, which it puts at −2.0 against the canonical −4.3 (about 50% off)."}], "members": [{"member": "n = 1", "note": "[MoO₃(OH)]⁻ + C₂H₂O₄ ⇌ [MoO₂(C₂O₄)(OH)(H₂O)]⁻.", "ωB97M-V": 7.4, "PBE0-D3(BJ)": 5.8, "r²SCAN-D4": 7.7, "LC-ωPBE-D3(BJ)": 7.3, "CCSD(T)": 7.2}, {"member": "n = 2", "note": "[MoO₂(C₂O₄)(OH)(H₂O)]⁻ + C₂H₂O₄ ⇌ [MoO₂(C₂H₂O₄)(C₂O₄)(OH)]⁻ + H₂O.", "ωB97M-V": -2.0, "PBE0-D3(BJ)": -1.6, "r²SCAN-D4": -1.8, "LC-ωPBE-D3(BJ)": -1.8, "CCSD(T)": -1.4}, {"member": "n = 3", "note": "[MoO₂(C₂H₂O₄)(C₂O₄)(OH)]⁻ + C₂H₂O₄ ⇌ [MoO₂(C₂HO₄)(C₂H₂O₄)(C₂O₄)]⁻ + H₂O.", "ωB97M-V": -2.5, "PBE0-D3(BJ)": -2.8, "r²SCAN-D4": -2.5, "LC-ωPBE-D3(BJ)": -2.6}], "agreement": {"margin": 0.5, "all methods": {"on_each_member's_sign": {"agree": 3, "disagree": 0}, "on_each_pair's_order": {"agree": 2, "disagree": 0, "too_close_to_tell": 1}}, "PBE0-D3(BJ) against ωB97M-V": {"on_each_member's_sign": {"agree": 3, "disagree": 0}, "on_each_pair's_order": {"agree": 2, "disagree": 0, "too_close_to_tell": 1}, "mean_difference": -0.5, "mean_absolute_difference_as_percent_of_the_mean_size": 19.3, "mean_absolute_difference_in_changes_between_members_as_percent_of_their_mean_size": 20.2}, "r²SCAN-D4 against ωB97M-V": {"on_each_member's_sign": {"agree": 3, "disagree": 0}, "on_each_pair's_order": {"agree": 2, "disagree": 0, "too_close_to_tell": 1}, "mean_difference": 0.167, "mean_absolute_difference_as_percent_of_the_mean_size": 4.2, "mean_absolute_difference_in_changes_between_members_as_percent_of_their_mean_size": 3.0}, "LC-ωPBE-D3(BJ) against ωB97M-V": {"on_each_member's_sign": {"agree": 3, "disagree": 0}, "on_each_pair's_order": {"agree": 2, "disagree": 0, "too_close_to_tell": 1}, "mean_difference": 0.0, "mean_absolute_difference_as_percent_of_the_mean_size": 3.4, "mean_absolute_difference_in_changes_between_members_as_percent_of_their_mean_size": 3.0}, "CCSD(T) against ωB97M-V": {"on_each_member's_sign": {"agree": 2, "disagree": 0}, "on_each_pair's_order": {"agree": 1, "disagree": 0}, "mean_difference": 0.2, "mean_absolute_difference_as_percent_of_the_mean_size": 8.5, "mean_absolute_difference_in_changes_between_members_as_percent_of_their_mean_size": 8.5}}}, {"quantity": "the product's shortest bond from the centre to that ligand, in Å", "methods_and_checks": ["B3LYP-D4 in C-PCM water, with no outer waters. Each species' form was chosen by ωB97M-V, allowing for outer waters, and so needn't be its lowest without them, or in another method."], "members": [{"member": "n = 1", "note": "In [MoO₂(C₂O₄)(OH)(H₂O)]⁻.", "B3LYP-D4": 2.073}, {"member": "n = 2", "note": "In [MoO₂(C₂H₂O₄)(C₂O₄)(OH)]⁻.", "B3LYP-D4": 2.044}, {"member": "n = 3", "note": "In [MoO₂(C₂HO₄)(C₂H₂O₄)(C₂O₄)]⁻.", "B3LYP-D4": 1.993}]}]}